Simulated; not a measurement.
{"formula": "CaGa2O4", "space_group": "P2_1/c", "property": "self-trapping of a carrier as a small polaron", "of": {"carrier": "electron"}, "method": {"name": "r²SCAN supercell at one k-point, searched from several distortions in PBEsol, with the carrier's self-interaction avoided by taking its energy from an orbital of the distorted, neutral cell and its forces from a run with a twentieth of it, and corrected for the cell's size", "program": "VASP 6.6.1, with our DFT code for the permittivities, and pydefect 0.10.1 for the correction", "known_error": "In 34 cases in oxides and halides, of which only three were free holes, it agreed with measurement on whether a carrier traps itself."}, "notes": ["A starting distortion around a single atom was calculated for Ga, and for no other element. A lower state may have been missed, since the starting structures covered three of the four sites of Ga.", "The remaining notes are on the crystal's structure and ground state.", "The gap in r²SCAN is typically 20 to 30% too narrow, by our tests."], "caution": "Some of these results are doubtful; see the notes after them.", "structure": {"cell": {"a": 7.967, "b": 8.807, "c": 10.588, "beta": 94.86}, "sites": [["Ca", "4e", -0.0009, 0.2127, 0.1297], ["Ca", "4e", 0.4615, 0.236, 0.1468], ["Ga", "4e", 0.1749, 0.554, 0.1392], ["Ga", "4e", 0.2356, 0.059, 0.3698], ["Ga", "4e", 0.2898, 0.6096, 0.6177], ["Ga", "4e", 0.3011, 0.0951, 0.8907], ["O", "4e", 0.029, 0.5285, 0.825], ["O", "4e", 0.1362, 0.7426, 0.0702], ["O", "4e", 0.2085, 0.0703, 0.044], ["O", "4e", 0.2317, 0.2454, 0.2856], ["O", "4e", 0.2753, 0.0848, 0.5411], ["O", "4e", 0.2752, 0.587, 0.303], ["O", "4e", 0.3723, 0.5633, 0.7819], ["O", "4e", 0.4871, 0.6639, 0.5525]], "relaxed_in": "r²SCAN", "starting_structure": "a measured one from the Crystallography Open Database"}, "values": {"trapping_energy_eV": 0.0}, "ground_state": {"method": "r²SCAN", "program": "our DFT code", "energy_above_hull_meV_per_atom": 1, "magnetic_order": "none"}, "notes_on_the_results": {"notes": ["The supercell has 112 atoms, and its images lie 11.9 Å apart. In that cell, at one mean-value k-point, away from Γ, VASP relaxed four starting distortions with PBEsol, in which none bound the electron, and then the likeliest of them with r²SCAN. In r²SCAN, at that k-point, the undistorted cell's lowest empty orbital is 59% on O, 35% on Ga and 6% on Ca, counting only what lies within spheres about the atoms, which would miss much of it if it is s-like. The electron's level is the energy of the lowest empty orbital of the distorted, neutral cell.", "A localised electron is only metastable, and costs 0.76 eV more than a free one at the conduction-band bottom. So the trapping energy is given as 0. Its level lies 2.43 eV below that edge, and the distortion costs 3.19 eV.", "40% of its orbital is on one Ga, with 40% in all on four O nearby. The Ga's 4 bonds to O, of 1.85 Å, lengthen by between 0.04 and 1.02 Å. The Ga moves 0.19 Å relative to those neighbours.", "These energies already include pydefect's correction for the cell's small size, mostly for the ions' polarisation beyond it. It lowers the electron's energy by 0.39 eV and deepens its level by 0.75 eV, but those parts depend on the supercell, and only the totals belong to the crystal. The correction uses a high-frequency permittivity of 3.1 to 3.3 by axis, and a static permittivity of 9.2 to 11.5 by axis.", "Another form of this crystal is 3 meV per atom lower, so this one may be unstable to a distortion that this supercell can't hold."]}, "run_times": {"this_property": ["Our DFT code, r²SCAN single point (56 atoms, 18 k-points): 14 s on 16 vCPUs (AMD EPYC).", "Our DFT code, r²SCAN DFPT Γ-point phonons, permittivity and Born charges with their ground state (56 atoms, 18 k-points, further k-points of its own for the field's response): 12 min on 16 vCPUs (AMD EPYC).", "pydefect, finite-size charge corrections: 3 s on 4 vCPUs (AMD EPYC)."]}}